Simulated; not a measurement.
{"formula": "CoHPO3·H2O", "space_group": "Pca2_1", "property": "relaxed structure and formation energy", "method": {"name": "r²SCAN+U+rVV10 (U = 2.3 eV on Co)", "program": "dft", "known_error": "On oxides and halides with a U in our tests, it missed measured formation enthalpies by 0.03 eV per atom and volumes by 2% on average. Its competing phases and elements may have used any of our builds. Put on one zero, their energies agreed within 0.13 meV per atom in nine of ten, but about one magnetic run in fifty ended in another state."}, "notes": ["The hull is built from a list of measured and predicted phases of these elements, in the same method. Most of those were relaxed by a learned potential and then loosely by DFT, which in a few left the potential's cell as it was.", "The energies of the metals with a U, and of O₂, F₂ and Cl₂, each have a shift that is fitted to measured formation enthalpies.", "The formation energy leaves out zero-point energy, which matters with so much hydrogen.", "A label such as Co1 counts that element's sites, in the structure's order.", "The formation energy is relative to Co's fitted energy, H₂ molecules, black P (measured enthalpies usually start from red P or else from white P, which lies higher) and O₂'s fitted energy.", "Our list of phases has no other structure of this formula, so none was compared.", "In our tests on oxides, the gap in r²SCAN with a U missed measured ones by 0.5 eV on average, and was about as often too wide as too narrow.", "r²SCAN+U+rVV10 can choose the wrong magnetic order, or give one to a crystal that really has none."], "caution": "Some of these results are doubtful; see the notes after them.", "values": {"formation_energy_eV_per_atom": -1.48, "energy_above_hull_meV_per_atom": 11, "band_gap_eV": 3.48, "gap_is_direct": false, "least_direct_gap_eV": 3.54, "density_g_per_cm3": 2.96, "volume_Å3_per_atom": 9.78, "magnetic_order": "antiferromagnetic", "kind_of_order_is_decided_in_this_method": true, "net_moment_μB_per_formula_unit": 0.0, "dimensions_of_bonding": 2, "is_polar": true, "nearest_neighbours_Å": {"H–O": 0.98, "H–P": 1.4, "P–O": 1.52, "Co–O": 2.06}, "neighbours": {"Co1 and Co2": "6 O at 2.06 to 2.17 Å [CoO₆ octahedron, angles 81 to 104°]", "H1 and H6": "1 P at 1.40 Å", "H2": "1 O at 0.98 Å, facing 1 O at 1.77 Å (O–H···O 164°)", "H3, H4 and H5": "1 O at 0.98 to 1.00 Å, facing 1 O at 1.64 to 1.73 Å (O–H···O 162 to 171°)", "P1 and P2": "1 H at 1.40 Å and 3 O at 1.52 to 1.55 Å", "O1, O4, O5, O6 and O7": "1 P at 1.53 to 1.55 Å and 2 Co at 2.06 to 2.17 Å", "O2 and O3": "2 H at 0.98 to 1.00 Å (109 to 110° apart) and 1 Co at 2.06 to 2.11 Å", "O8": "1 P at 1.52 Å"}, "shortest_distances_of_other_pairs_Å": {"Co–Co": 2.99}, "lowest_mixture_of_other_formulas": [{"formula": "Co(H2PO4)2·2H2O", "space_group": "P2_1/c", "share_of_atoms": 0.691, "formation_energy_eV_per_atom": -1.596, "structure_is_from": "the Materials Project"}, {"formula": "CoH2P2O7", "space_group": "C2/c", "share_of_atoms": 0.198, "formation_energy_eV_per_atom": -1.952, "structure_is_by_analogy": true}, {"formula": "Co", "share_of_atoms": 0.062}, {"formula": "PH3", "space_group": "Pnma", "share_of_atoms": 0.049, "formation_energy_eV_per_atom": -0.027, "structure_is_from": "our own calculations"}], "energy_above_that_mixture_meV_per_atom": 11}, "measured": ["Measured at an unlisted temperature: a = 8.984 Å, b = 7.918 Å and c = 10.139 Å (Sapiña et al., European Journal of Solid State Inorganic Chemistry 26, 603, 1989; COD 1009039). The relaxed volume is 2.4% smaller. In the measured cell, the relaxed fractional coordinates put every atom but H within 0.08 Å of its measured place, and every H within 0.25 Å. A measured place of H is often rough, above all where it was found with X-rays, which hardly see H and put it too near the atom that it is bonded to.", "Measured: volume 10.02 Å³/atom (diffraction)."], "structure": {"cell": {"a": 8.97, "b": 7.781, "c": 10.087}, "sites": [["Co", "4a", 0.0944, 0.1257, 0], ["Co", "4a", 0.0925, 0.1315, 0.3557], ["H", "4a", 0.0139, 0.7323, 0.1783], ["H", "4a", 0.044, 0.5827, 0.5163], ["H", "4a", 0.0641, 0.4011, 0.2109], ["H", "4a", 0.1307, 0.4686, 0.0059], ["H", "4a", 0.1368, 0.4576, 0.3493], ["H", "4a", 0.2207, 0.742, 0.7594], ["P", "4a", 0.0918, 0.1359, 0.6772], ["P", "4a", 0.2471, 0.7664, 0.8953], ["O", "4a", 0.0068, 0.9625, 0.6757], ["O", "4a", 0.0573, 0.387, 0.0457], ["O", "4a", 0.0596, 0.3857, 0.308], ["O", "4a", 0.1105, 0.8747, 0.4048], ["O", "4a", 0.1126, 0.8646, 0.9511], ["O", "4a", 0.1858, 0.1568, 0.8031], ["O", "4a", 0.1861, 0.1644, 0.5524], ["O", "4a", 0.23, 0.5909, 0.4589]], "relaxed_in": "r²SCAN+U+rVV10 (U = 2.3 eV on Co)", "before_relaxation": {"source": "a measured one from the Crystallography Open Database", "space_group": "Pca2_1", "cell": {"a": 8.984, "b": 7.918, "c": 10.139}, "sites": [["Co", "4a", 0.0938, 0.125, 0], ["Co", "4a", 0.0952, 0.1302, 0.3563], ["H", "4a", 0.01, 0.72, 0.168], ["H", "4a", 0.045, 0.596, 0.527], ["H", "4a", 0.059, 0.395, 0.234], ["H", "4a", 0.114, 0.46, 0.024], ["H", "4a", 0.136, 0.44, 0.349], ["H", "4a", 0.22, 0.733, 0.759], ["P", "4a", 0.0921, 0.1325, 0.677], ["P", "4a", 0.2465, 0.7696, 0.8968], ["O", "4a", 0.0061, 0.9632, 0.674], ["O", "4a", 0.0602, 0.3826, 0.0442], ["O", "4a", 0.0654, 0.3811, 0.3111], ["O", "4a", 0.1113, 0.8785, 0.4047], ["O", "4a", 0.1128, 0.8648, 0.9472], ["O", "4a", 0.1862, 0.1521, 0.8021], ["O", "4a", 0.1866, 0.1594, 0.5547], ["O", "4a", 0.2304, 0.5986, 0.4602]]}}, "notes_on_the_results": {"notes": ["DFT reaches this structure both by itself and after a learned potential has taken the relaxation's first steps. No distortion of lower symmetry was looked for, except any that an order of spins or orbitals brings, so the crystal may be unstable against one.", "Through its 6 O, each Co shares edges with 2 Co, and corners with 1 Co (Co–O–Co 115°) and 5 P. Through its 3 O, P1 shares corners with 6 Co. Through its 3 O, P2 shares corners with 4 Co.", "The strongest bonds, judged by their lengths, form layers, and the shortest contact between those is H–O at 1.64 Å. Between atoms other than H it is O–O at 2.63 Å.", "The relaxed crystal is itself among the listed phases, one from the Materials Project, and the Materials Project or the COD lists a sample in its space group.", "The lowest calculated mixture of competing phases rests on the fitted energy of Co, with which that metal's compounds are usually off by 0.1 eV for each of its atoms, and seldom by over 0.3. Alloys and other metal-rich compounds of Co are left out in r²SCAN+U+rVV10, and one of them might lower the mixture.", "Occupations of the d shells' natural orbitals, out of 1 for each spin, with U = 2.3 eV on Co: Co1, majority 1.00 × 4, 0.99 and minority 1.00, 0.99, 0.10 × 2, 0.03; Co2, majority 1.00 × 3, 0.99 × 2 and minority 1.00, 0.99, 0.11, 0.09, 0.03.", "The electrons with a U may settle in several states, and this is the lowest that a search found in this cell.", "The band gap is indirect, from a point near k = (0.5, 0.11, 0.41) to the zone-boundary point k = (0, 0.5, 0). The least direct gap lies at a point near k = (0.33, 0.5, 0.5). Here k is in the reciprocal axes of the conventional cell."]}, "run_times": {"relaxation_and_ground_state": ["The learned potential PET-OMat, first guess at the structure, which DFT may not use (72 atoms): 21 s on 4 vCPUs (AMD EPYC).", "r²SCAN+U+rVV10 single point, 5 runs (72 atoms, spin-polarised): from 34 s (8 k-points, light settings) to 3.0 min (3×3×3 k-mesh) on 4 vCPUs, summing to 6.9 min.", "r²SCAN+U+rVV10 single point, 57 runs: from 19 s (72 atoms, 3×3×3 k-mesh, light settings) to 61 s (72 atoms, 3×3×3 k-mesh, spin-polarised, light settings) on 16 vCPUs, summing to 38 min.", "r²SCAN+U+rVV10 search for the lowest filling of the orbitals, 2 runs (72 atoms, 4 k-points, spin-polarised, light settings): 6.3 to 8.5 min each on 16 vCPUs (AMD EPYC).", "r²SCAN+U+rVV10 search for the lowest filling of the orbitals (72 atoms, 4 k-points, spin-polarised, light settings): 1.9 min on 4 vCPUs (Intel Xeon 6975P-C).", "r²SCAN+U+rVV10 relaxation, 4 runs (72 atoms, spin-polarised): from 80 s (12 k-points, 8 steps) to 3.1 min (72 k-points, 3 steps) on 16 vCPUs (AMD EPYC), summing to 7.8 min.", "r²SCAN+U+rVV10 relaxation (72 atoms, 72 k-points, spin-polarised, 2 steps): 9 s on one H100 GPU.", "r²SCAN+U+rVV10 single point with band energies, 2 runs (72 atoms, 72 k-points, spin-polarised): 1.9 min (bands at 25 k-points) and 2.5 min (bands at 58 k-points) on 16 vCPUs (AMD EPYC).", "r²SCAN+U+rVV10 single point with band energies (72 atoms, 72 k-points, bands at 30 k-points, spin-polarised): 8 s on one H100 GPU.", "Together these used 18 vCPU-hours and 16 s of an H100."]}}